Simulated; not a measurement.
{"material": "amorphous Si₈₁Al₁₂Zr₇ oxynitride with 66% N", "nominal_atomic_percent": {"Al": 4.88, "N": 39.16, "O": 20.17, "Si": 32.94, "Zr": 2.85}, "how_its_cells_were_made": "The learned potential PET-MAD-S 1.6 cooled 6 melts of about 101 atoms (starting temperature 3700 to 4100 K) at 82 to 90 K/ps, with its pressure corrected to DFT's, to 45% of their starting temperature, and then to 300 K in a few ps. VASP, in r²SCAN+rVV10 without spin, then relaxed each glass's atoms and volume at 0 K. Springs kept the hot anions from pairing. So fast a quench leaves more disorder than a real glass has, and the composition may really crystallise or unmix.", "cell": "Number 4 of 6. One cell's values scatter about the glass's.", "atoms_in_the_cell": {"Al": 5, "N": 41, "O": 20, "Si": 34, "Zr": 3}, "structure": {"method": "A learned potential's quench, last relaxed in r²SCAN+rVV10 by our DFT code.", "cubic_cell_side_angstrom": 10.688, "positions_angstrom": {"Al": [[7.82, 2.72, 5.92], [7.15, 7.15, 0.45], [3.4, 10.42, 9.89], [2.87, 2.76, 5.66], [10.23, 2.95, 1.17]], "N": [[0.87, 7.56, 10.07], [6.83, 8.66, 8.04], [1.58, 1.43, 5.96], [3.15, 4.89, 6.44], [10.67, 9.58, 1.04], [2.38, 5.64, 3.78], [5.09, 5.97, 4.4], [8.74, 5.25, 3.3], [4.56, 3.89, 10.67], [7.99, 8.7, 1.1], [4.12, 9.03, 8.8], [2.98, 1.38, 0.19], [4.69, 7.07, 7.19], [1.97, 7.93, 1.92], [6.67, 6.9, 2.22], [0.37, 4.42, 1.98], [8.39, 4.97, 8.22], [7.39, 6.23, 5.93], [5.89, 8.57, 5.39], [9.34, 1.82, 5.46], [9.35, 7.82, 7.53], [6.27, 4.27, 2.17], [4.13, 1.84, 6.5], [0.37, 9.78, 6.67], [1.88, 7.57, 7.59], [3.87, 8.37, 3.3], [10.2, 3.39, 10.0], [7.19, 3.76, 10.06], [5.61, 6.82, 10.09], [1.0, 3.63, 4.76], [6.86, 2.66, 7.44], [8.61, 2.85, 2.06], [2.13, 0.0, 2.54], [4.1, 5.99, 1.67], [3.26, 5.85, 9.3], [3.16, 9.8, 6.33], [0.21, 3.46, 7.16], [5.86, 0.19, 6.82], [10.2, 10.31, 3.83], [8.55, 7.95, 3.97], [9.9, 6.25, 5.67]], "O": [[6.28, 1.81, 1.19], [8.25, 10.03, 5.75], [2.25, 3.21, 9.09], [5.42, 4.72, 8.03], [1.9, 10.56, 8.59], [4.67, 0.06, 4.33], [0.81, 5.35, 8.48], [10.25, 7.05, 1.87], [7.75, 0.8, 3.42], [0.45, 1.47, 1.68], [6.39, 9.46, 2.96], [8.22, 7.13, 9.77], [3.85, 3.48, 4.39], [3.78, 9.57, 0.69], [7.23, 3.48, 4.54], [8.91, 5.32, 0.58], [2.42, 2.93, 2.42], [8.61, 0.61, 0.8], [9.14, 9.59, 9.5], [4.69, 1.73, 9.03]], "Si": [[7.72, 3.91, 3.06], [9.79, 5.53, 1.96], [3.58, 2.65, 9.94], [7.49, 8.3, 2.67], [1.77, 0.01, 6.81], [4.05, 5.52, 7.76], [0.68, 3.66, 8.78], [6.08, 3.39, 0.69], [8.54, 6.35, 4.54], [1.76, 6.6, 9.02], [2.22, 1.51, 1.68], [3.06, 6.9, 2.71], [5.45, 1.7, 7.54], [6.78, 9.54, 6.51], [0.58, 7.95, 1.0], [8.3, 8.32, 8.76], [3.36, 8.45, 7.38], [1.54, 4.13, 3.18], [6.87, 4.06, 8.4], [7.73, 1.43, 1.89], [5.81, 6.89, 5.71], [8.74, 6.23, 7.06], [3.02, 9.29, 2.07], [5.39, 7.92, 8.78], [5.17, 9.23, 3.96], [0.41, 10.57, 2.43], [8.92, 0.47, 4.51], [3.72, 5.01, 4.77], [5.55, 5.76, 2.63], [0.23, 2.42, 5.79], [4.38, 0.27, 5.9], [8.79, 4.41, 9.91], [9.05, 9.77, 0.51], [4.36, 5.69, 10.65]], "Zr": [[0.39, 9.05, 8.56], [9.92, 8.61, 5.47], [0.98, 5.21, 6.23]]}}, "density": {"method": "The volume that VASP's r²SCAN+rVV10 gave after the learned potential's quench.", "known_error": "It was 4% from the measured density (root mean square) in 45 oxide glasses and dense films.", "g_per_cm3": 3.07}, "thermal_conductivity": {"method": "Calculated by the harmonic theory of Allen and Feldman, in r²SCAN+rVV10 without spin, by our plane-wave PAW DFT code. That relaxed the cell's atoms again at its volume, to 0.003 eV/Å, and found its force constants by perturbation theory, at 500 eV and Γ. They were interpolated to 4×4×4 wavevectors, with the long-ranged forces of the Born charges. A mode's diffusivity sums its couplings to the others by the heat flux, and we gave that sum's delta function a Gaussian's standard deviation of 1.6 meV, which is four spacings of the lower half of the modes. The modes have Bose–Einstein statistics, and the structure is frozen at every temperature. Anharmonicity, the long free paths of sound waves, any electrons' heat and a film's interfaces are left out.", "known_error": "It usually reads low, and it failed its check on films. For about 55 bulk oxide glasses at room temperature, it gave a median 0.8 of the measured value, and 0.65 to 1.1 for eight in ten. About a quarter of those were measured as diffusivities, which we multiplied by our own heat capacities. For 19 oxide and nitride films the median was 0.8 too, but that range was 0.5 to 1.6, and it predicted the changes between one laboratory's films no better than assuming none. In–Zn and In–Ga–Zn oxides read 0.45 to 0.75, and no oxide of Hf or Zr could be checked. Other temperatures are nearly unchecked, and the cold values can be much lower still, as Si₃N₄'s was at 100 K.", "at_300_k_w_per_m_k": 1.2, "along_x_y_and_z_at_300_k_w_per_m_k": [1.12, 1.22, 1.28], "by_temperature_w_per_m_k": {"100 K": 0.438, "150 K": 0.709, "200 K": 0.922, "250 K": 1.08, "300 K": 1.2, "400 K": 1.37, "500 K": 1.47, "600 K": 1.53}}, "dielectric_response": {"method": "Perturbation theory in r²SCAN+rVV10 by our DFT code, on a shifted 2×2×2 mesh, with the ions' part from the harmonic modes at Γ. One soft mode can dominate that part in a cell.", "known_error": "These weren't themselves checked against measurements. In 356 oxide cells both constants were a median 2% above those of a method in VASP, whose static constant erred by about 25% against measured oxides. That one was 1.6 to 1.8 times too high for five of nine films with much La or Zr, and only 0.4 to 0.6 of the four highest measured constants, those of Nb₂O₅, SrTa₂O₆, LaLuO₃ and a bismuth borate.", "electronic_dielectric_constant": 3.69, "static_dielectric_constant": 8.29, "mean_born_charges_e": {"Al": 2.88, "N": -2.39, "O": -1.99, "Si": 3.25, "Zr": 4.28}}, "run_times": ["r²SCAN+rVV10 relaxation, perturbation theory with a field and Allen–Feldman sums in our DFT code (103 atoms): 379 s on 16 vCPUs (AMD EPYC)."]}